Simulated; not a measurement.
{"formula": "YSc5Ga6", "space_group": "Immm", "property": "orbital make-up of the electronic states", "method": {"name": "r²SCAN, with Löwdin's projections of the states", "program": "our DFT code", "known_error": "In our tests on 61 crystals, our DFT code and VASP agreed within 0.05 eV on a centre and 1 point on a share nine times in ten, but another choice of orbitals often changes a share by 10 to 60% of itself, and typically moves a centre by 0.1 eV, or by 0.3 for an early metal's d and 0.7 for a metal's p."}, "notes": ["Our DFT code projects the states on free atoms' orbitals, made orthogonal by Löwdin's method, and our own script averages over energy, so counts and shares are approximate.", "A shell's centre is the mean energy of the middle 80% of its filled states, over all its element's atoms, and its marks are the means around their 10% and 90% points. Its count includes its share of the bonds, so a formally empty shell has one too.", "Energies are from the Fermi level, and states are counted down to −17 eV. A shell may have gaps between its marks, so its centre is a mean and needn't be a level. Weight in a distant band can pull a mark far out, and the centre too.", "Densities of states are of both spins, and are converged to about 5%, except beside narrow peaks and in dips. Those at the Fermi level are averaged over about 0.1 eV, so beside a steep edge they take in its tail.", "The rest of the states lies in shells that aren't named, such as most elements' outer s, or in no orbital, as between the atoms. Most metals' empty p shells aren't projected on, so their neighbours' counts and shares take in part of that weight.", "The d shells of Y and Sc are wide enough to take in part of the neighbours' states, so their weight in the filled states and at the Fermi level can be too high."], "values": {"filled_shells": {"Y 4d": {"electrons_per_atom": 2.3, "centre_eV": -2.56, "lower_mark_eV": -6.6, "upper_mark_eV": -0.4}, "Sc 3d": {"electrons_per_atom": 1.9, "centre_eV": -1.99, "lower_mark_eV": -5.9, "upper_mark_eV": -0.3}, "Ga 4s": {"electrons_per_atom": 1.2, "centre_eV": -6.77, "lower_mark_eV": -8.5, "upper_mark_eV": -3.6}, "Ga 4p": {"electrons_per_atom": 2.3, "centre_eV": -2.7, "lower_mark_eV": -6.3, "upper_mark_eV": -1.0}}, "states_at_the_fermi_level_per_eV_per_atom": 0.43, "mean_states_per_eV_per_atom_in_ranges_from_the_fermi_level": {"−1.5 to 0 eV": 0.46, "−0.3 to 0 eV": 0.39, "0 to 0.3 eV": 0.45, "0 to 1.5 eV": 1.08}, "shares_at_the_fermi_level_percent": {"Sc 3d": 59, "Ga 4p": 18, "Y 4d": 10, "Ga 4s": 6, "the rest": 7}, "states_at_the_fermi_level_per_eV_per_atom_of_its_element": {"Y 4d": 0.5, "Sc 3d": 0.61, "Ga 4s": 0.049, "Ga 4p": 0.16}}, "structure": {"cell": {"a": 4.794, "b": 6.717, "c": 14.374}, "sites": [["Y", "2a", 0, 0, 0], ["Sc", "2d", 0.5, 0, 0.5], ["Sc", "4i", 0, 0, 0.3311], ["Sc", "4j", 0.5, 0, 0.163], ["Ga", "4h", 0, 0.2328, 0.5], ["Ga", "8l", 0, 0.2582, 0.1709]], "relaxed_in": "r²SCAN", "starting_structure": "a calculated one from the Alexandria database"}, "ground_state": {"method": "r²SCAN", "program": "our DFT code", "energy_above_hull_meV_per_atom": 77, "magnetic_order": "none"}, "notes_on_the_results": {"notes": ["Within 1.5 eV of the Fermi level the density of states, per eV and atom and averaged over about 0.1 eV, is highest (1.68) at +0.75 eV. Within 1.5 eV of the Fermi level it is lowest (0.38) at −0.15 eV."]}, "run_times": {"this_property": ["Our DFT code, r²SCAN single point with density of states (12 atoms, 8×8×8 k-mesh, 15×15×15 k-mesh for the density of states): 57 s on 16 vCPUs (AMD EPYC)."]}}